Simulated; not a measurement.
{"formula": "Sm2OSeF2", "space_group": "P6_3/m", "property": "orbital make-up of the electronic states", "method": {"name": "r²SCAN, with Löwdin's projections of the states", "program": "our DFT code", "known_error": "In our tests on 61 crystals, our DFT code and VASP agreed within 0.05 eV on a centre and 1 point on a share nine times in ten, but another choice of orbitals often changes a share by 10 to 60% of itself, and typically moves a centre by 0.1 eV, or by 0.3 for an early metal's d and 0.7 for a metal's p."}, "notes": ["Our DFT code projects the states on free atoms' orbitals, made orthogonal by Löwdin's method, and our own script averages over energy, so counts and shares are approximate.", "A shell's centre is the mean energy of the middle 80% of its filled states, over all its element's atoms, and its marks are the means around their 10% and 90% points. Its count includes its share of the bonds, so a formally empty shell has one too.", "What a shell has below the lowest energy that is counted, as in the 2s bands of N, O and F, is left out, so its count can be short.", "Energies are from the valence-band top, and states are counted down to −12 eV. A shell may have gaps between its marks, so its centre is a mean and needn't be a level. Weight in a distant band can pull a mark far out, and the centre too.", "The shares of the highest filled and the lowest empty state are means over any states that are degenerate with them. Those within 0.3 eV can differ, since a flatter band nearby can outweigh that state.", "The rest of the states lies in shells that aren't named, such as most elements' outer s, or in no orbital, as between the atoms. Most metals' empty p shells aren't projected on, so their neighbours' counts and shares take in part of that weight.", "The d shell of Sm is wide enough to take in part of the neighbours' states, so its weight in the filled states can be too high.", "These states are calculated without spin–orbit coupling, which would split Se 4p.", "The remaining notes are on the crystal's structure and ground state.", "Sm is calculated as trivalent, with its 4f electrons held in the core, so their moment and levels are left out. Its PAW file is pslibrary's, regenerated with an added f projector that was set by agreement with VASP.", "Sm's empty 4f level may really lie below the conduction band, and narrow the gap.", "The gap in r²SCAN is usually too narrow, unless a real 4f level lies inside it."], "values": {"filled_shells": {"Sm 5d": {"electrons_per_atom": 1.3, "centre_eV": -3.64, "lower_mark_eV": -8.0, "upper_mark_eV": -0.8}, "O 2p": {"electrons_per_atom": 4.9, "centre_eV": -2.7, "lower_mark_eV": -3.5, "upper_mark_eV": -1.2}, "Se 4p": {"electrons_per_atom": 4.8, "centre_eV": -1.16, "lower_mark_eV": -2.9, "upper_mark_eV": -0.3}, "F 2p": {"electrons_per_atom": 5.6, "centre_eV": -5.45, "lower_mark_eV": -6.5, "upper_mark_eV": -4.4}}, "shares_within_0.3_eV_of_the_valence_band_top_percent": {"Se 4p": 70, "O 2p": 18, "Sm 5d": 8, "F 2p": 2, "the rest": 3}, "shares_within_0.3_eV_of_the_conduction_band_bottom_percent": {"Sm 5d": 79, "O 2p": 4, "Se 4p": 2, "F 2p": 1, "the rest": 14}, "shares_of_the_highest_filled_state_percent": {"Se 4p": 79, "O 2p": 11, "Sm 5d": 7, "F 2p": 2, "the rest": 2}, "shares_of_the_lowest_empty_state_percent": {"Sm 5d": 74, "O 2p": 5, "Se 4p": 2, "F 2p": 1, "the rest": 18}}, "structure": {"cell": {"a": 13.617, "c": 3.822}, "sites": [["Sm", "6h", 0.0553, 0.2888, 0.25], ["Sm", "6h", 0.1183, 0.6035, 0.25], ["O", "6h", 0.4269, 0.0147, 0.25], ["Se", "6h", 0.4865, 0.2812, 0.25], ["F", "6h", 0.0669, 0.7522, 0.25], ["F", "6h", 0.2088, 0.1072, 0.25]], "relaxed_in": "r²SCAN", "starting_structure": "a calculated one from the Materials Project"}, "ground_state": {"method": "r²SCAN", "program": "our DFT code", "energy_above_hull_meV_per_atom": 0, "magnetic_order_without_4f_moments": "none"}, "run_times": {"this_property": ["Our DFT code, r²SCAN single point with density of states (36 atoms, 63 k-points, 375-point k-mesh for the density of states): 67 s on 16 vCPUs (AMD EPYC)."]}}